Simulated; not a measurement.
{"material": "amorphous SiO₂/largely crystalline HfO₂ with an oxide layer of 75% B and 25% Sm", "family": "dipole layers between amorphous silica and largely crystalline hafnia", "design": {"dopant": "Sm", "codopant": "B", "share": 75}, "added_cations_1e14_per_cm2": {"B": 5.44, "Sm": 1.81}, "method": "Learned potentials made this structure. NEP89 quenched the two films, and PET-MAD relaxed them, and then, with every mass set to 25 u, melted the middle of the stack at 5000 K, held it at 3200 K for 4.5 ps, cooled it to 1400 K in 9 ps and then to 100 K, and relaxed it. r²SCAN in our DFT code at 500 eV (PAW, Γ point, dipole correction) then relaxed it for up to 12 steps, towards 0.12 eV/Å. Atoms tagged 0 stayed where the potentials put them, and those tagged 2 moved as one body. The undoped stacks' and crystalline oxides' values were calculated beforehand in our DFT code, with the same PAW files. A threshold shift is the vacuum step of a blank, which is the same stack with a layer of HfO₂, less this stack's. The learned potential is poor for open 4f shells, so it melted Y in place of Sm, and only the DFT relaxation tells the two apart. There Sm is trivalent, with its 4f electrons held in the core, so their levels are left out of the gap.", "check_against_measurements": "This method missed its check: for six elements, differences between mean shifts were 0.32 V off, where 0.25 was allowed and predicting no change gives 0.44. That supports a large change's direction, and not its size. The other quantities are unchecked. No measured shift was compared for B. No measured shift was compared for Sm.", "limits": "There is no silicon channel, gate metal or fixed charge, and the layer was put at the interface by hand. The potentials have no explicit long-range electrostatics. PET-MAD's energies favour large dipoles more than r²SCAN's do, so it probably exaggerates differences between layers. The slab's free faces can set its gap. The melt's height is fixed by an assumed volume for each oxide, which the added thickness mostly repeats.", "note": "This is one small glass. Its step scatters from glass to glass by 0.6 to 1.2 V, depending on the layer, so only the mean of many is a prediction. A state's shares are as our DFT code divides it among the atoms, and another division would give other shares.", "caution": "Some of these results are doubtful; see the notes after them.", "zero_of_the_shifts": "The blank only adds HfO₂ to HfO₂, which should shift nothing, yet its vacuum step lies 0.26 ± 0.05 V from that of the stack with no layer, for an unknown cause. So the zero of these shifts is unsure by about that much, and those from the blank were mostly more negative than the measured ones. This layer's mean shift is negative from the blank and positive from the stack with no layer, so the calculation doesn't show which way it moves a threshold.", "threshold_shift_of_all_cells_V": {"mean": -0.208, "standard_error": 0.078, "cells": 127, "mean_from_the_stack_with_no_layer": 0.052}, "r2SCAN": {"vacuum_step_hafnia_less_silica_eV": -0.578, "slab_gap_eV": 4.13, "highest_filled_state_shares": {"O": 0.96, "Si": 0.0, "Hf": 0.04, "B": 0.0, "Sm": 0.0}, "lowest_empty_state_shares": {"O": 0.37, "Si": 0.0, "Hf": 0.6, "B": 0.02, "Sm": 0.01}, "threshold_shift_V": -1.062, "largest_force_left_eV_per_angstrom": 0.093, "dopants": {"B": {"effective_coordination_number": 2.98, "oxygen_bond_angstrom": 1.372, "share_of_its_oxygens_on_Si": 0.18, "share_of_its_oxygens_on_Hf": 0.71}, "Sm": {"effective_coordination_number": 5.13, "oxygen_bond_angstrom": 2.309, "share_of_its_oxygens_on_Si": 0.25, "share_of_its_oxygens_on_Hf": 0.67}}, "Si_O_Si_bridges": 44, "oxygens_on_one_Si": 8, "O_O_bonds": 0}, "HSE06_on_that_structure": {"vacuum_step_hafnia_less_silica_eV": -0.659, "slab_gap_eV": 5.237}, "structure_from_the_learned_potentials": {"cell_angstrom": [10.5, 10.5, 29.0], "elements": "O O Si O Si O Si O O O O Si O Si O O Si O O O O O O Si O O O O Si O O O Si Si Si O O Si O O Si O Si O O Si Si O O Si O Si Si O Si Si O O O O O O O O O O O Si O O Si Si O O Hf Hf O O O Hf Hf O O O O Hf Hf O Hf O Hf Hf O O O O O O O Hf Hf O O O O O O O O O Hf Hf O O O Hf Hf O O Hf O Hf O O O O Hf O Hf Hf O Hf Hf O O O O O Hf O Hf O O O O O B O B O O O O O O B Sm O Sm O B O B B", "tags": "00001100111011010101000000110000100001011011001110101111010001100100101011122122111212212221211121221111211112211212122221222111222112221212122111111111111111111111", "positions_angstrom": [[2.664, 7.051, 7.576], [5.564, 3.476, 8.047], [6.219, 0.589, 7.077], [2.446, 10.055, 8.987], [3.78, 2.867, 11.98], [8.281, 0.002, 10.613], [6.163, 3.412, 6.546], [1.375, 8.033, 5.543], [5.136, 7.425, 14.552], [6.7, 7.023, 10.234], [0.139, 10.379, 9.845], [8.824, 4.387, 7.364], [4.174, 7.362, 9.799], [6.535, 2.001, 12.196], [7.292, 1.156, 8.189], [0.635, 6.352, 11.846], [5.41, 6.345, 6.053], [6.005, 9.552, 9.873], [6.736, 7.254, 5.744], [10.43, 0.947, 12.054], [0.376, 8.959, 7.794], [8.032, 5.595, 8.044], [9.531, 3.603, 8.605], [0.558, 3.048, 8.627], [3.46, 4.846, 8.625], [6.916, 9.828, 6.342], [5.013, 2.126, 12.791], [6.332, 1.553, 10.658], [0.179, 8.973, 6.196], [4.008, 6.889, 5.359], [3.392, 2.081, 8.647], [5.607, 4.732, 5.729], [0.946, 2.185, 11.679], [7.649, 8.38, 6.534], [3.836, 6.4, 8.503], [9.908, 4.815, 6.224], [5.872, 1.86, 6.08], [9.766, 10.266, 11.166], [5.21, 6.528, 7.652], [1.198, 7.978, 10.032], [7.14, 10.393, 14.38], [7.77, 8.082, 8.145], [5.478, 8.11, 10.491], [9.286, 6.853, 10.002], [9.162, 8.438, 5.897], [3.307, 0.58, 8.025], [7.918, 6.828, 9.142], [8.123, 9.175, 14.285], [0.501, 3.295, 12.726], [0.934, 4.253, 6.118], [2.536, 1.813, 11.871], [4.21, 3.451, 8.911], [6.988, 0.391, 9.742], [7.313, 0.973, 13.181], [1.077, 9.308, 9.151], [4.677, 8.674, 13.663], [0.987, 2.714, 5.497], [4.33, 3.438, 10.563], [1.383, 4.032, 7.648], [1.86, 5.415, 5.485], [4.829, 0.07, 7.773], [0.92, 2.824, 10.171], [9.896, 8.761, 11.787], [2.594, 0.757, 6.57], [7.766, 3.491, 6.565], [7.325, 3.414, 12.182], [0.278, 0.039, 5.689], [2.464, 6.873, 5.956], [5.038, 8.437, 12.074], [0.528, 1.597, 7.878], [10.46, 7.463, 10.938], [1.073, 1.298, 6.348], [7.833, 3.522, 14.49], [4.964, 1.827, 17.81], [3.792, 5.28, 19.54], [2.494, 8.727, 23.22], [1.024, 8.73, 21.827], [2.104, 6.244, 19.127], [8.995, 8.738, 21.62], [2.496, 1.726, 23.22], [5.879, 8.702, 19.352], [4.944, 10.448, 19.96], [3.169, 2.794, 15.001], [1.349, 10.479, 23.641], [2.607, 3.427, 19.405], [2.496, 5.224, 23.218], [10.412, 3.477, 22.105], [1.08, 9.073, 15.523], [7.749, 5.229, 23.204], [3.794, 6.976, 23.59], [5.158, 6.978, 22.114], [3.871, 1.663, 19.504], [3.792, 10.477, 23.595], [5.173, 5.236, 17.882], [2.223, 1.0, 18.514], [0.052, 7.223, 19.902], [8.995, 1.728, 21.622], [5.497, 10.022, 14.283], [1.027, 5.226, 21.822], [5.156, 10.478, 22.117], [1.324, 5.793, 16.357], [7.636, 7.442, 19.213], [5.076, 3.454, 19.885], [10.014, 6.497, 17.316], [3.741, 8.732, 21.634], [10.37, 1.27, 17.327], [9.9, 3.317, 19.654], [7.262, 0.602, 15.887], [7.542, 9.973, 18.957], [6.271, 8.729, 21.821], [5.16, 3.477, 22.114], [8.431, 0.572, 17.545], [4.937, 6.957, 19.988], [6.273, 1.726, 21.828], [0.099, 6.433, 14.834], [10.414, 6.978, 22.103], [9.257, 8.823, 19.532], [9.046, 6.981, 23.572], [6.603, 10.476, 23.639], [7.748, 8.729, 23.206], [8.999, 5.23, 21.619], [5.101, 6.915, 16.469], [1.348, 3.478, 23.641], [9.044, 10.481, 23.583], [3.745, 1.725, 21.634], [10.288, 10.411, 19.874], [0.942, 2.7, 18.493], [7.308, 6.91, 16.448], [7.75, 1.727, 23.21], [10.41, 10.481, 22.107], [3.793, 3.473, 23.59], [1.156, 10.077, 17.42], [6.169, 3.471, 18.055], [6.273, 5.229, 21.82], [6.604, 3.481, 23.635], [1.351, 6.975, 23.636], [9.566, 9.328, 17.39], [9.043, 3.479, 23.576], [0.218, 5.155, 13.271], [3.745, 5.224, 21.634], [8.232, 6.0, 17.934], [1.027, 1.729, 21.825], [6.605, 6.98, 23.634], [3.141, 6.526, 16.492], [8.75, 5.11, 13.028], [5.943, 3.222, 15.923], [7.963, 4.046, 13.215], [3.3, 4.073, 12.956], [1.251, 7.308, 19.188], [1.499, 8.443, 18.463], [7.77, 4.262, 16.774], [3.097, 9.028, 14.04], [1.01, 4.036, 17.151], [5.165, 8.515, 17.561], [2.874, 10.358, 16.072], [7.194, 3.708, 15.651], [4.571, 1.398, 15.62], [1.846, 4.75, 14.629], [9.299, 7.958, 15.554], [7.766, 4.417, 19.274], [8.583, 3.315, 19.277], [7.944, 2.246, 18.621], [2.365, 9.449, 15.142], [2.797, 3.826, 14.235]]}, "structure_after_r2SCAN": {"cell_angstrom": [10.5, 10.5, 29.0], "elements": "O O Si O Si O Si O O O O Si O Si O O Si O O O O O O Si O O O O Si O O O Si Si Si O O Si O O Si O Si O O Si Si O O Si O Si Si O Si Si O O O O O O O O O O O Si O O Si Si O O Hf Hf O O O Hf Hf O O O O Hf Hf O Hf O Hf Hf O O O O O O O Hf Hf O O O O O O O O O Hf Hf O O O Hf Hf O O Hf O Hf O O O O Hf O Hf Hf O Hf Hf O O O O O Hf O Hf O O O O O B O B O O O O O O B Sm O Sm O B O B B", "tags": "00001100111011010101000000110000100001011011001110101111010001100100101011122122111212212221211121221111211112211212122221222111222112221212122111111111111111111111", "positions_angstrom": [[2.664, 7.051, 7.576], [5.564, 3.476, 8.047], [6.219, 0.589, 7.077], [2.446, 10.055, 8.987], [3.719, 2.902, 11.931], [8.276, 0.035, 10.628], [6.163, 3.412, 6.546], [1.375, 8.033, 5.543], [5.153, 7.432, 14.368], [6.722, 7.003, 10.211], [0.124, 10.37, 9.837], [8.824, 4.387, 7.364], [4.186, 7.366, 9.772], [6.442, 2.095, 12.127], [7.292, 1.156, 8.189], [0.698, 6.354, 11.804], [5.41, 6.345, 6.053], [6.054, 9.535, 9.797], [6.736, 7.254, 5.744], [10.421, 0.932, 12.052], [0.376, 8.959, 7.794], [8.032, 5.595, 8.044], [9.531, 3.603, 8.605], [0.558, 3.048, 8.627], [3.46, 4.846, 8.625], [6.916, 9.828, 6.342], [4.929, 2.144, 12.765], [6.276, 1.536, 10.625], [0.179, 8.973, 6.196], [4.008, 6.889, 5.359], [3.392, 2.081, 8.647], [5.607, 4.732, 5.729], [0.914, 2.183, 11.685], [7.649, 8.38, 6.534], [3.836, 6.4, 8.503], [9.908, 4.815, 6.224], [5.872, 1.86, 6.08], [9.759, 10.254, 11.162], [5.21, 6.528, 7.652], [1.238, 7.988, 10.016], [7.113, 10.425, 14.17], [7.77, 8.082, 8.145], [5.512, 8.105, 10.418], [9.338, 6.872, 9.942], [9.162, 8.438, 5.897], [3.307, 0.58, 8.025], [7.946, 6.824, 9.132], [8.038, 9.211, 13.844], [0.48, 3.27, 12.757], [0.934, 4.253, 6.118], [2.508, 1.818, 11.852], [4.21, 3.451, 8.911], [6.994, 0.393, 9.729], [7.282, 1.171, 13.147], [1.079, 9.313, 9.146], [4.667, 8.685, 13.511], [0.987, 2.714, 5.497], [4.346, 3.435, 10.543], [1.383, 4.032, 7.648], [1.86, 5.415, 5.485], [4.829, 0.07, 7.773], [0.898, 2.837, 10.18], [9.919, 8.744, 11.758], [2.594, 0.757, 6.57], [7.766, 3.491, 6.565], [7.093, 3.564, 12.08], [0.278, 0.039, 5.689], [2.464, 6.873, 5.956], [5.047, 8.466, 11.95], [0.528, 1.597, 7.878], [10.499, 7.457, 10.905], [1.073, 1.298, 6.348], [8.029, 3.935, 14.272], [4.984, 1.913, 17.548], [3.797, 5.337, 19.255], [2.502, 8.811, 22.937], [1.032, 8.814, 21.543], [2.061, 6.255, 18.794], [9.002, 8.822, 21.336], [2.504, 1.809, 22.936], [5.874, 8.79, 19.102], [4.958, 10.541, 19.681], [3.152, 3.044, 14.931], [1.356, 10.563, 23.357], [2.622, 3.505, 19.108], [2.503, 5.307, 22.934], [10.42, 3.561, 21.821], [1.078, 9.003, 15.33], [7.757, 5.313, 22.921], [3.801, 7.06, 23.306], [5.166, 7.062, 21.831], [3.884, 1.743, 19.233], [3.8, 10.56, 23.312], [5.196, 5.265, 17.61], [2.241, 1.072, 18.26], [0.077, 7.276, 19.676], [9.003, 1.812, 21.339], [5.479, 10.049, 14.084], [1.035, 5.31, 21.538], [5.164, 10.562, 21.833], [1.288, 5.926, 16.226], [7.628, 7.517, 19.01], [5.085, 3.535, 19.613], [9.994, 6.626, 17.208], [3.749, 8.816, 21.351], [10.391, 1.346, 17.071], [9.924, 3.391, 19.398], [7.329, 0.51, 15.702], [7.556, 10.023, 18.726], [6.278, 8.813, 21.537], [5.167, 3.561, 21.83], [8.466, 0.638, 17.355], [4.921, 7.026, 19.688], [6.28, 1.81, 21.544], [-0.118, 6.34, 14.737], [10.422, 7.062, 21.819], [9.274, 8.863, 19.265], [9.053, 7.065, 23.289], [6.61, 10.56, 23.355], [7.755, 8.813, 22.922], [9.006, 5.314, 21.336], [5.097, 6.966, 16.285], [1.356, 3.562, 23.357], [9.052, 10.564, 23.299], [3.752, 1.808, 21.35], [10.294, 10.483, 19.547], [0.95, 2.775, 18.219], [7.291, 6.936, 16.273], [7.758, 1.811, 22.927], [10.418, 10.564, 21.824], [3.8, 3.557, 23.306], [1.151, 10.139, 17.211], [6.206, 3.52, 17.796], [6.28, 5.313, 21.536], [6.611, 3.565, 23.352], [1.359, 7.059, 23.352], [9.584, 9.408, 17.159], [9.051, 3.563, 23.292], [0.12, 5.156, 13.164], [3.752, 5.308, 21.35], [8.236, 6.059, 17.772], [1.034, 1.813, 21.542], [6.612, 7.064, 23.35], [3.154, 6.6, 16.317], [8.726, 5.226, 12.491], [6.116, 3.249, 15.622], [7.917, 4.26, 12.921], [3.259, 4.17, 12.809], [1.247, 7.344, 18.926], [1.508, 8.491, 18.229], [7.863, 4.316, 16.597], [3.084, 9.012, 13.85], [0.97, 4.132, 16.894], [5.19, 8.617, 17.302], [2.796, 10.425, 15.804], [7.33, 3.841, 15.418], [4.542, 1.486, 15.338], [1.857, 4.989, 14.451], [9.192, 8.053, 15.3], [7.764, 4.458, 19.077], [8.593, 3.367, 19.064], [7.963, 2.298, 18.414], [2.333, 9.44, 14.936], [2.778, 4.031, 14.113]]}, "notes_on_the_results": {"known_limit": "Where our DFT code holds a lanthanide's 4f shell in the core, it uses pslibrary's PAW files with an added f projector. That projector was set by agreement with VASP, so a repeat in VASP isn't wholly independent. "}, "run_times": ["melt and quench of 2 cells with the learned potential PET-MAD, 64 runs (164 atoms): 2,184 to 7,458 s each on 4 vCPUs (AMD EPYC, Intel Xeon).", "r²SCAN relaxation in our DFT code, 128 runs (164 atoms): 127 to 865 s each on 16 vCPUs (AMD EPYC, Intel Xeon).", "HSE06 single point in our DFT code, 4 runs (164 atoms): 640 to 742 s each on 16 vCPUs (AMD EPYC, Intel Xeon)."]}